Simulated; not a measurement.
{"formula": "TlYCrBr6", "space_group": "C2", "property": "refractive index and optical absorption", "method": {"name": "r²SCAN+U+rVV10 by independent particles, moved to HSE06's gap, without excitons, local fields, phonons or spin–orbit coupling", "program": "dft", "known_error": "We have no test on magnets, and in our tests on 54 other crystals with direct gaps over 1.2 eV, it missed the refractive index measured below the gap by 3% on average."}, "notes": ["The onsets share the error of HSE06's gap. In our tests on 44 magnetic insulators of 3d metals, HSE06 missed the measured gap, mostly an edge of absorption, by 0.7 eV on average, and was usually too wide.", "Coordinates of k are in the reciprocal axes of the conventional cell.", "The remaining notes are on the crystal's structure and ground state.", "In our tests on five chlorides and bromides, the gap in r²SCAN with a U was up to 1.5 eV too narrow.", "r²SCAN+U+rVV10 can choose the wrong magnetic order, or give one to a crystal that really has none.", "With a U, an order of the d orbitals can distort a crystal far more than it really does."], "caution": "Some of these results are doubtful; see the notes after them.", "values": {"refractive_index_at_long_wavelengths": 1.87, "electronic_permittivity": 3.52, "refractive_index_at_589_nm": 1.92, "refractive_index_at_589_nm_by_polarisation": {"at 38° from a": 1.9, "along b": 1.93, "at 42° from c": 1.94}, "birefringence_at_long_wavelengths": 0.032, "birefringence_at_589_nm": 0.036, "abbe_number": 23, "onset_of_direct_absorption_at_1_per_μm_eV": 2.95, "onset_above_band_gap_eV": 0.06, "onset_of_direct_absorption_at_10_per_μm_eV": 5.37, "direct_absorption_at_589_nm_per_μm": 0, "efficiency_of_an_ideal_solar_cell_0.5_μm_thick_by_direct_absorption_percent": 2.4}, "structure": {"cell": {"a": 7.278, "b": 11.855, "c": 7.02, "beta": 93.42}, "sites": [["Tl", "2a", 0, 0, 0], ["Y", "2b", 0, 0.3302, 0.5], ["Cr", "2b", 0, 0.6707, 0.5], ["Br", "4c", 0.1233, 0.5156, 0.7267], ["Br", "4c", 0.1784, 0.8197, 0.7042], ["Br", "4c", 0.1897, 0.1897, 0.7512]], "relaxed_in": "r²SCAN+U+rVV10 (U = 1 eV on Cr)", "starting_structure": "a calculated one from the Alexandria database"}, "ground_state": {"method": "r²SCAN+U+rVV10", "program": "dft", "energy_above_hull_meV_per_atom": 44, "magnetic_order": "ferromagnetic", "kind_of_order_is_decided_in_this_method": false}, "notes_on_the_results": {"notes": ["Every transition is moved up by 1.49 eV, which makes the least direct gap 2.91 eV, as in HSE06. That is also its band gap, to within 0.02 eV.", "The transition across r²SCAN+U+rVV10's least direct gap, at a point near k = (0.32, 0, −0.23), is weak: its Kane energy 2|p|²/m is 0.02 eV, as a mean over polarisations. The first transition at that point whose mean Kane energy is 1 eV or more lies 2.80 eV higher.", "The polarisations' onsets lie close together: their spread, from where one reaches 1 per μm to where all do, is 0.01 eV.", "Up to 10 eV, the mean ε₂, smoothed by 0.1 eV, has peaks of 0.27 at 3.0 eV, 0.24 at 4.0 eV and 5.7 at 6.9 eV.", "Sunlight (AM1.5G) offers 2.5 mA/cm² above the band gap of 2.89 eV, of which a film 500 nm thick on a mirror, with no reflection at its front, absorbs 1.0. With only the radiative loss of a perfect absorber with that gap, a film's efficiency would be 2.4%. That is as uncertain as the absorption near the edge.", "The shift exceeds the gap that it corrects, so the strength of the absorption near the edge is uncertain. Where that absorption is strong, the index is uncertain too, even at long wavelengths. In a magnet one shift for all transitions is crude, and those within an ion's own shell, which colour many such crystals, are missing. If p, d or f levels of Tl form a band edge, spin–orbit coupling mixes them, which can brighten a weak or forbidden transition, though not one that parity forbids.", "The remaining notes are on the crystal's structure and ground state.", "The crystal's relaxation began in space group P312 with 9 atoms in the primitive cell, and didn't keep that symmetry.", "The magnetic order is undecided, since the lowest states are too close to rank with confidence.", "The gap depends on the order: in r²SCAN+U+rVV10 and on the same k-points, another state, with opposed spins and no net moment, has a gap that is 0.11 eV wider."]}, "run_times": {"this_property": ["HSE06 single point with band energies (9 atoms, 3×3×3 k-mesh, bands at 9 k-points, spin-polarised): 55 s on 16 vCPUs (Intel Xeon).", "r²SCAN+U+rVV10 single point with independent-particle optics (9 atoms, 128 k-points, 64-point k-mesh for the optics, 105 bands, k·p interpolation between the k-points, spin-polarised): 46 s on 16 vCPUs (Intel Xeon).", "r²SCAN+U+rVV10 single point with independent-particle optics (9 atoms, 128 k-points, 1 k-point for the optics, 26 empty bands, spin-polarised): 61 s on 16 vCPUs (Intel Xeon).", "Together these used 43 vCPU-minutes."]}}